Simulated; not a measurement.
{"formula": "C9H14N4O4", "space_group": "P2_1", "property": "Bader charges", "method": {"name": "r²SCAN+rVV10, with Bader's analysis of the density", "program": "our DFT code", "known_error": "In our tests on over 100 crystals, our DFT code's and VASP's mean charges of an element differed by 0.01 e in the median, and by about 0.3 e at most, in perchlorates, where our DFT code's match a calculation with all the electrons."}, "notes": ["Sites are numbered by element in the order of the structure's list, and are given only where an element's atoms differ by 0.05 e or more.", "A Bader charge is not an oxidation state: in a salt it's usually smaller, and in an alloy it also counts how the atoms share the space.", "Our own script averages the atoms' charges, and gives any maximum of the density on a bond between two like atoms of a non-metal or metalloid to those atoms.", "The remaining notes are on the crystal's structure and ground state.", "In a crystal of molecules, the gap in r²SCAN+rVV10 was typically 35 to 45% narrower than by G₀W₀ in our tests."], "structure": {"cell": {"a": 8.467, "b": 7.519, "c": 8.936, "beta": 118.41}, "sites": [["C", "2a", 0.0397, -0.0028, 0.2725], ["C", "2a", 0.0705, 0.0028, 0.1223], ["C", "2a", 0.0828, 0.5104, 0.0503], ["C", "2a", 0.1248, 0.0059, 0.8489], ["C", "2a", 0.3663, 0.3547, 0.6799], ["C", "2a", 0.3724, 0.5516, 0.6379], ["C", "2a", 0.4572, 0, 0.0607], ["C", "2a", 0.4409, 0.2324, 0.5946], ["C", "2a", 0.4392, 0.6428, 0.8095], ["H", "2a", 0.0128, 0.6246, 0.7109], ["H", "2a", 0.0627, 0.3979, 0.7479], ["H", "2a", 0.0434, 0.0115, 0.6001], ["H", "2a", 0.1639, 0.9651, 0.387], ["H", "2a", 0.1817, 0.5875, 0.4035], ["H", "2a", 0.2761, 0.0067, 0.7179], ["H", "2a", 0.2274, 0.3174, 0.6428], ["H", "2a", 0.3237, 0.6784, 0.8263], ["H", "2a", 0.353, 0.2398, 0.4566], ["H", "2a", 0.4256, 0.7788, 0.3786], ["H", "2a", 0.4306, 0.5355, 0.254], ["H", "2a", 0.4689, 0.0143, 0.9456], ["H", "2a", 0.4679, 0.5682, 0.5898], ["H", "2a", 0.4801, 0.2606, 0.1753], ["O", "2a", 0.2028, 0.6202, 0.5182], ["O", "2a", 0.2386, 0.5154, 0.0704], ["O", "2a", 0.4488, 0.0523, 0.6473], ["O", "2a", 0.4685, 0.336, 0.8623], ["N", "2a", 0.0459, 0.5125, 0.1817], ["N", "2a", 0.1544, -0.0011, 0.7152], ["N", "2a", 0.2334, 0.0018, 0.1465], ["N", "2a", 0.2631, 0.0043, 0.011]], "relaxed_in": "r²SCAN+rVV10", "starting_structure": "a measured one from the Crystallography Open Database"}, "values": {"mean_charges_e": {"C": 0.69, "H": 0.2, "O": -1.18, "N": -1.05}, "charges_of_unlike_sites_e": {"C1": -0.02, "C2": 0.64, "C3": 1.48, "C4": 1.69, "C5": 0.46, "C6": 0.54, "C7": 0.85, "C8": 0.51, "C9": 0.02, "H1": 0.05, "H2": 0.05, "H3": 0.49, "H4": 0.08, "H5": 0.61, "H6": 0.52, "H7": 0.02, "H8": 0.05, "H9": 0.03, "H10": 0.05, "H11": 0.64, "H12": 0.09, "H13": 0.05, "H14": 0.06, "O1": -1.19, "O2": -1.24, "O3": -1.2, "O4": -1.1, "N1": -1.31, "N2": -1.32, "N3": -0.75, "N4": -0.83}, "mean_basin_volumes_Å3": {"C": 6.9, "H": 4.9, "O": 15.7, "N": 14.1}}, "ground_state": {"method": "r²SCAN+rVV10", "program": "our DFT code", "energy_above_hull_meV_per_atom": 224, "magnetic_order": "none"}, "notes_on_the_results": {"notes": ["The remaining notes are on the crystal's structure and ground state.", "Its volume ends 8% smaller than in the measured structure from which it began. The calculation leaves out thermal and zero-point expansion."]}, "run_times": {"this_property": ["Our DFT code, r²SCAN+rVV10 single point with Bader charges (62 atoms, 90 k-points): 39 s on 16 vCPUs (AMD EPYC)."]}}